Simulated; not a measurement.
{"formula": "CaYAuSe3", "space_group": "Cmcm", "property": "orbital make-up of the electronic states", "method": {"name": "r²SCAN, with Löwdin's projections of the states", "program": "our DFT code", "known_error": "In our tests on 61 crystals, our DFT code and VASP agreed within 0.05 eV on a centre and 1 point on a share nine times in ten, but another choice of orbitals often changes a share by 10 to 60% of itself, and typically moves a centre by 0.1 eV, or by 0.3 for an early metal's d and 0.7 for a metal's p."}, "notes": ["Our DFT code projects the states on free atoms' orbitals, made orthogonal by Löwdin's method, and our own script averages over energy, so counts and shares are approximate.", "A shell's centre is the mean energy of the middle 80% of its filled states, over all its element's atoms, and its marks are the means around their 10% and 90% points. Its count includes its share of the bonds, so a formally empty shell has one too.", "Energies are from the valence-band top, and states are counted down to −12 eV, or −17 for Y 4d and Se 4p. A shell may have gaps between its marks, so its centre is a mean and needn't be a level. Weight in a distant band can pull a mark far out, and the centre too.", "The shares of the highest filled and the lowest empty state are means over any states that are degenerate with them. Those within 0.3 eV can differ, since a flatter band nearby can outweigh that state.", "The rest of the states lies in shells that aren't named, such as most elements' outer s, or in no orbital, as between the atoms. At the lowest empty state it is so large that the named shells are a poor description. Most metals' empty p shells aren't projected on, so their neighbours' counts and shares take in part of that weight.", "The empty d shell of Ca is projected on for the shares, and not for the counts.", "The d shells of Ca and Y are wide enough to take in part of the neighbours' states, so their weight in the filled states can be too high.", "These states are calculated without spin–orbit coupling, which would split Au 5d and Se 4p.", "The remaining notes are on the crystal's structure and ground state.", "The gap in r²SCAN is typically 20 to 30% too narrow, by our tests."], "structure": {"cell": {"a": 4.037, "b": 13.502, "c": 10.702}, "sites": [["Ca", "4c", 0, 0.2357, 0.25], ["Y", "4a", 0, 0, 0], ["Au", "4c", 0, 0.5292, 0.25], ["Se", "4c", 0, 0.9002, 0.25], ["Se", "8f", 0, 0.3541, 0.5601]], "relaxed_in": "r²SCAN", "starting_structure": "a calculated one from the Alexandria database"}, "values": {"filled_shells": {"Y 4d": {"electrons_per_atom": 1.9, "centre_eV": null, "lower_mark_eV": null, "upper_mark_eV": -1.1}, "Au 5d": {"electrons_per_atom": 9.6, "centre_eV": -4.08, "lower_mark_eV": -5.1, "upper_mark_eV": -1.4}, "Se 4p": {"electrons_per_atom": 4.9, "centre_eV": -2.76, "lower_mark_eV": -5.0, "upper_mark_eV": -0.9}}, "shares_within_0.3_eV_of_the_valence_band_top_percent": {"Se 4p": 73, "Au 5d": 19, "Ca 3d": 3, "Y 4d": 2, "the rest": 2}, "shares_within_0.3_eV_of_the_conduction_band_bottom_percent": {"Y 4d": 58, "Ca 3d": 16, "Se 4p": 9, "Au 5d": 3, "the rest": 14}, "shares_of_the_highest_filled_state_percent": {"Se 4p": 77, "Au 5d": 17, "Ca 3d": 3, "the rest": 3}, "shares_of_the_lowest_empty_state_percent": {"Y 4d": 23, "Se 4p": 20, "the rest": 57}}, "ground_state": {"method": "r²SCAN", "program": "our DFT code", "energy_above_hull_meV_per_atom": 97, "magnetic_order": "none"}, "notes_on_the_results": {"notes": ["Part of Y 4d lies far down, among the s bands, which pull its lower mark down to −10.9 eV, and can pull its centre too, which comes out at −3.43 eV, so neither is given as a value."]}, "run_times": {"this_property": ["Our DFT code, r²SCAN single point with density of states, 2 runs (12 atoms, 147 k-points, 1,176-point k-mesh for the density of states): 24 to 26 s each on 16 vCPUs (AMD EPYC).", "Of these, the runs added for the analysis of the shells (methods run: r²SCAN) used 6.9 vCPU-minutes.", "Of these, the runs added for the analysis of the band edges (methods run: r²SCAN) used 6.4 vCPU-minutes.", "A calculation may also rest on runs that weren't added for it."]}}